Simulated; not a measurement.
{"formula": "Li2ThTe3", "space_group": "C2/m", "property": "Bader charges", "method": {"name": "r²SCAN+rVV10, with Bader's analysis of the density", "program": "our DFT code", "known_error": "In our tests on over 100 crystals, our DFT code's and VASP's mean charges of an element differed by 0.01 e in the median, and by about 0.3 e at most, in perchlorates, where our DFT code's match a calculation with all the electrons."}, "notes": ["A Bader charge is not an oxidation state: in a salt it's usually smaller, and in an alloy it also counts how the atoms share the space.", "Our own script averages the atoms' charges, and gives any maximum of the density on a bond between two like atoms of a non-metal or metalloid to those atoms.", "The values leave out spin–orbit coupling.", "The remaining notes are on the crystal's structure and ground state.", "The gap in r²SCAN+rVV10 is typically 20 to 30% too narrow, by our tests.", "With spin–orbit coupling a gap in r²SCAN+rVV10 is usually too narrow, so it needn't be nearer the real one than the gap without."], "structure": {"cell": {"a": 7.617, "b": 13.203, "c": 7.439, "beta": 109.97}, "sites": [["Li", "2a", 0, 0, 0], ["Li", "2d", 0, 0.5, 0.5], ["Li", "4g", 0, 0.3274, 0], ["Th", "4h", 0, 0.1661, 0.5], ["Te", "4i", 0.2534, 0, 0.7603], ["Te", "8j", 0.2507, 0.3341, 0.7562]], "relaxed_in": "r²SCAN+rVV10", "starting_structure": "a calculated one, made by putting other elements into a structure from the Materials Project or the Crystallography Open Database and relaxing it with the learned potential PET-OMat"}, "values": {"mean_charges_e": {"Li": 0.91, "Th": 2.05, "Te": -1.29}, "mean_basin_volumes_Å3": {"Li": 4.4, "Th": 23.5, "Te": 47.8}}, "ground_state": {"method": "r²SCAN+rVV10", "program": "our DFT code", "energy_above_hull_meV_per_atom": 12, "magnetic_order": "none"}, "run_times": {"this_property": ["Our DFT code, r²SCAN+rVV10 single point with Bader charges (12 atoms, 5×5×5 k-mesh): 10 s on 16 vCPUs (Intel Xeon)."]}}